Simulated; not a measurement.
{"formula": "Sc2CoPt", "space_group": "P4/mmm", "property": "optical response and colour of a metal", "method": {"name": "r²SCAN", "program": "dft", "known_error": "In our tests on 21 metals, its reflectance near 633 nm missed the measured one by 4 percentage points in the median, but by 19 to 28 in copper, TiN and AuAl₂, and in an earlier test by 38 in VN."}, "notes": ["The spectrum is that of independent particles, without local fields or spin–orbit coupling. The free electrons' damping isn't calculated, but taken as 0.1 eV. The transitions between bands are smeared by 0.1 eV, and their lifetimes, which would smooth peaks and dips, are left out.", "A reflectance is a flat surface's at normal incidence, and the colour is that of its mirror reflection in daylight. They and ε are means over polarisations. The film is free-standing and has that mean ε, and the sunlight is AM1.5G. The sphere is far smaller than the wavelength, and a value for a range is a mean over photon energy. The dip is the lowest clear local minimum from 390 to 750 nm, and its place is only rough.", "These are the figures of the magnetic order that is given, and can change much with that order. The plasma energy and colour can be far off if the moments are false.", "The lowest plasmon is taken as the first energy at which ε₁ rises through zero with an ε₂ under 2, or under 5 if that zero is sharp. The strongest peak of energy loss can lie far higher. Over 8 eV ε₁ often grazes zero, so the plasmon can be many eV wide, and another zero could have counted. Its energy hasn't been tested against measurement.", "The remaining notes are on the crystal's structure and ground state.", "r²SCAN can give a metal moments that are too large, or that the real one lacks, and can choose the wrong order."], "values": {"unscreened_plasma_energy_of_free_electrons_eV": 5.24, "least_unscreened_plasma_energy_over_polarisations_eV": 4.71, "polarisation_of_plasmon_and_onset": "along c", "lowest_plasmon_eV": 13.41, "interband_onset_eV": null, "reflectance_percent": {"450 nm": 48, "550 nm": 42, "633 nm": 46, "650 nm": 47}, "permittivity_at_633_nm": {"ε1": 1.9, "ε2": 14}, "dip_in_reflectance": {"wavelength_nm": 550, "reflectance_percent": 42}, "interband_ε2": {"0.5 eV": 15, "0.75 eV": 17, "1 eV": 16, "1.25 eV": 14, "1.5 eV": 14, "2 eV": 13, "3 eV": 13, "5 eV": 9.1}, "colour_CIELAB": {"L*": 72, "a*": 4, "b*": -5, "C*": 6}, "sunlight_absorbed_by_an_opaque_piece_percent": 47, "daylight_through_a_10_nm_film_percent": 32, "width_of_hyperbolic_range_eV": 0.0, "absorption_of_a_small_sphere_in_water_um2_per_um3": {"400 to 700 nm": 16, "700 to 1350 nm": 8.2}, "mean_interband_ε2_from_800_to_2500_nm": 15}, "structure": {"cell": {"a": 4.524, "c": 3.285}, "sites": [["Sc", "2e", 0, 0.5, 0.5], ["Co", "1a", 0, 0, 0], ["Pt", "1c", 0.5, 0.5, 0]], "relaxed_in": "r²SCAN", "starting_structure": "a calculated one from the Alexandria database"}, "ground_state": {"method": "r²SCAN", "program": "dft", "energy_above_hull_meV_per_atom": 0, "magnetic_order": "ferromagnetic"}, "notes_on_the_results": {"notes": ["The free electrons' plasma energy is 5.24 eV (4.7 across c and 6.2 along c). The plasmon is given for light polarised along c, where the crystal conducts best. That polarisation's ε₁ first rises through zero at 1.58 eV, but with an ε₂ of 11 that is too damped to count as a plasmon. The lowest zero that is sharp, or has little loss, is the plasmon at 13.41 eV.", "Up to 8 eV, the mean ε₂ of the transitions between bands has local peaks of 16 at 2.7 eV and 12 at 4.5 eV. For light polarised along c, the ε₂ of the transitions between bands is already over 1 at 0.3 eV, the lowest energy that is looked at, so no onset is given. A clear window, in which it stays under 1 just above the plasmon, is looked for only where the plasmon lies under 5 eV.", "The absorption of a small sphere of it in water has no strong, clear peak between 0.5 and 5 eV, but rises to 57 μm² per μm³ by 5 eV. The sphere's plasmon needs ε₁ near −3.5 and a small ε₂.", "From 1.26 eV to 1.58 eV, ε₁ is negative for one polarisation and positive for another, and that is the widest of several such stretches. But to count as hyperbolic it has to be larger in size than ε₂ in both, and no such range is 0.05 eV wide. Within that stretch it comes nearest at 1.50 eV, where ε is 2.7 + 18i across c and −1.6 + 10i along c."]}, "run_times": {"this_property": ["r²SCAN single point with independent-particle optics (4 atoms, 3,168 k-points, 1,584-point k-mesh for the optics, 72 bands, k·p interpolation between the k-points, spin-polarised): 2.7 min on 4 vCPUs (Intel Xeon)."]}}